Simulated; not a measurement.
{"formula": "Sr4GaBi4", "space_group": "P4_2/nmc", "property": "Bader charges", "method": {"name": "r²SCAN+rVV10, with Bader's analysis of the density", "program": "our DFT code", "known_error": "In our tests on over 100 crystals, our DFT code's and VASP's mean charges of an element differed by 0.01 e in the median, and by about 0.3 e at most, in perchlorates, where our DFT code's match a calculation with all the electrons."}, "notes": ["A Bader charge is not an oxidation state: in a salt it's usually smaller, and in an alloy it also counts how the atoms share the space.", "Our own script averages the atoms' charges, and gives any maximum of the density on a bond between two like atoms of a non-metal or metalloid to those atoms.", "Electrons between the atoms, as in an electride, count as an atom's unless the density has a maximum there.", "The values leave out spin–orbit coupling."], "structure": {"origin_choice": 2, "cell": {"a": 9.666, "c": 6.969}, "sites": [["Sr", "8g", 0.25, 0.0104, 0.5465], ["Ga", "2a", 0.75, 0.25, 0.75], ["Bi", "8g", 0.25, 0.5088, 0.0345]], "relaxed_in": "r²SCAN+rVV10", "starting_structure": "a calculated one from the Alexandria database"}, "values": {"mean_charges_e": {"Sr": 1.39, "Ga": -0.03, "Bi": -1.38}, "mean_basin_volumes_Å3": {"Sr": 22.0, "Ga": 20.1, "Bi": 54.4}}, "ground_state": {"method": "r²SCAN+rVV10", "program": "our DFT code", "energy_above_hull_meV_per_atom": 31, "magnetic_order": "none"}, "notes_on_the_results": {"notes": ["The remaining notes are on the crystal's structure and ground state.", "Spin–orbit coupling takes the ground state's density of states at the Fermi level from 0.44 to 0.33 per eV per atom."]}, "run_times": {"this_property": ["Our DFT code, r²SCAN+rVV10 single point with Bader charges (18 atoms, 175 k-points): 24 s on 16 vCPUs (Intel Xeon)."]}}